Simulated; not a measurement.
{"material": "MoTeS on PdS₂", "family": "stacked monolayers of transition-metal dichalcogenides", "design": {"first": "PdS2", "second": "MoTeS"}, "what": "The band offsets of one monolayer on another. The barrier for an electron is the second sheet's conduction edge less the first's, and for a hole the first's valence edge less the second's. Where a sheet's two faces are of different elements, the one named last faces the other sheet. A polar sheet's free structure may be given either way up. No sheet's stability was tested. Structures are Cartesian, in Å.", "method": "Each free sheet is relaxed in r²SCAN+rVV10 within its structure type, after a rough relaxation in PBEsol. Its band edges against the vacuum are HSE06's, with r²SCAN's shift by spin–orbit coupling. A slightly strained common cell, relaxed in r²SCAN+rVV10, adds the dipole that joining makes. It stands for a twisted or incommensurate stack, on which the spacing and binding depend. The sheets' mixing of states and screening of each other are left out, as are excitons, and an alloy is one ordered cell. All is in VASP, without spin polarisation.", "check_against_measurements": {"summary": "Five measured barriers for electrons, all between dichalcogenides of Mo, W or Pt, were missed by 0.07 eV on average, and the difference between two that share a sheet by 0.13 eV, against 0.29 for predicting no change. Three are differences of excitons' energies that neglect their binding, so are probably too small (Baranowski 2017, Catanzaro 2023, Zhao 2024), one is converted from a valence offset (Li 2021, with Goryca 2019's gaps), and the only one from tunnelling spectra was missed by 0.26 eV (Zhang 2025). No polar sheet, no sheet of Zr, Hf or Pd, and no gap or binding energy was checked.", "properties": {"barrier for electrons": {"bar": "missed, with only five measured junctions and four independent changes, where it asks for six of each (their error in a change was 0.13 eV, against 0.29 for predicting none)", "least_change_taken_as_resolved": "0.3 eV"}}, "failed": {"barrier for holes": "an error in a change of 1.12 eV, against a bar of 0.35 and 1.07 for predicting no change, mostly through three doubtful measurements among nine"}}, "caution": "Some of these results are doubtful; see the notes after them.", "first": {"name": "PdS2", "formula": "PdS2", "structure_type": "pentagons, like PdSe₂", "edges_against_the_facing_vacuum_eV": {"r2SCAN": {"valence": -5.717, "conduction": -4.298}, "HSE06": {"valence": -6.219, "conduction": -3.982}, "HSE06_with_spin_orbit_shift": {"valence": -6.212, "conduction": -3.998}}, "edges_in_this_cell's_zone": ["0.41 Å⁻¹ from Γ", "0.81 Å⁻¹ from Γ"], "gap_eV": 2.214, "least_direct_gap_eV": 2.674, "vacuum_rise_from_far_to_facing_side_eV": -0.0, "before_relaxing": {"symbols": ["Pd", "Pd", "S", "S", "S", "S"], "cell": [[5.4168, 0.0, 0.0], [0.0, 5.5388, 0.0], [0.0, 0.0, 15.3176]], "positions": [[0.0, 0.0, 7.6588], [2.7084, 2.7694, 7.6588], [2.112552, -0.636962, 7.0], [-2.112552, 0.636962, 8.3176], [0.595848, 2.132438, 7.0], [-0.595848, -2.132438, 8.3176]]}, "relaxed": {"symbols": ["Pd", "Pd", "S", "S", "S", "S"], "cell": [[5.40475, 0.0, 0.0], [0.0, 5.522563, 0.0], [0.0, 0.0, 15.2937]], "positions": [[0.0, 0.0, 7.64685], [2.702375, 2.761282, 7.64685], [2.150235, 4.914822, 7.0], [3.254515, 0.607741, 8.2937], [0.55214, 2.15354, 7.0], [4.85261, 3.369023, 8.2937]]}}, "second": {"name": "MoTeS", "formula": "MoTeS", "structure_type": "trigonal prisms, like MoS₂", "edges_against_the_facing_vacuum_eV": {"r2SCAN": {"valence": -6.036, "conduction": -4.918}, "HSE06": {"valence": -6.316, "conduction": -4.807}, "HSE06_with_spin_orbit_shift": {"valence": -6.302, "conduction": -4.812}}, "edges_in_this_cell's_zone": ["0.06 Å⁻¹ from Γ", "K"], "gap_eV": 1.49, "least_direct_gap_eV": 1.747, "vacuum_rise_from_far_to_facing_side_eV": 1.564, "before_relaxing": {"symbols": ["S", "Mo", "Te"], "cell": [[3.1571, 0.0, 0.0], [-1.57855, 2.734129, 0.0], [0.0, 0.0, 17.622371]], "positions": [[-0.0, 1.822753, 7.0], [0.0, 0.0, 8.576602], [-0.0, 1.822753, 10.622371]]}, "relaxed": {"symbols": ["S", "Mo", "Te"], "cell": [[3.353592, 0.0, 0.0], [-1.676796, 2.904296, 0.0], [0.0, 0.0, 17.358721]], "positions": [[-0.0, 1.936197, 7.0], [-0.0, 0.0, 8.468787], [-0.0, 1.936197, 10.358721]]}}, "alignment": "type I, with both carriers lowest in MoTeS", "barriers_from_first_into_second_eV": {"electron": -0.691, "hole": -0.033}, "stack": {"principal_strains": [[0.0009, -0.0113], [0.0117, -0.0009]], "spacing_A": 3.199, "rigid_binding_meV_per_A2": 16.89, "rise_of_second_sheet_by_the_dipole_eV": 0.123, "before_relaxing": {"symbols": ["Pd", "Pd", "S", "S", "S", "S", "Pd", "Pd", "S", "S", "S", "S", "Pd", "Pd", "S", "S", "S", "S", "Pd", "Pd", "S", "S", "S", "S", "Pd", "Pd", "S", "S", "S", "S", "S", "Mo", "Te", "S", "Mo", "Te", "S", "Mo", "Te", "S", "Mo", "Te", "S", "Mo", "Te", "S", "Mo", "Te", "S", "Mo", "Te", "S", "Mo", "Te", "S", "Mo", "Te", "S", "Mo", "Te", "S", "Mo", "Te", "S", "Mo", "Te", "S", "Mo", "Te", "S", "Mo", "Te", "S", "Mo", "Te"], "cell": [[12.115064, 0.0, 0.0], [0.338341, 12.189806, 0.0], [0.0, 0.0, 22.054421]], "positions": [[9.895056, 7.313883, 7.64685], [6.226702, 6.094902, 7.64685], [5.717215, 3.944464, 7.0], [6.73619, 8.245342, 8.2937], [8.409271, 5.661561, 7.0], [4.044134, 6.528245, 8.2937], [7.336706, 2.437961, 7.64685], [3.668353, 1.21898, 7.64685], [3.497207, 11.258347, 7.0], [4.177841, 3.369419, 8.2937], [5.850922, 0.785639, 7.0], [1.485785, 1.652323, 8.2937], [5.116699, 9.751844, 7.64685], [1.448345, 8.532863, 7.64685], [0.938858, 6.382425, 7.0], [1.957833, 10.683303, 8.2937], [3.630914, 8.099522, 7.0], [11.38084, 8.966206, 8.2937], [2.558349, 4.875922, 7.64685], [11.005059, 3.656941, 7.64685], [10.495572, 1.506503, 7.0], [11.514547, 5.807381, 8.2937], [1.072565, 3.2236, 7.0], [8.822491, 4.090284, 8.2937], [0.0, 0.0, 7.64685], [8.785052, 10.970825, 7.64685], [8.275564, 8.820386, 7.0], [8.956198, 0.931458, 8.2937], [10.96762, 10.537483, 7.0], [6.602483, 11.404167, 8.2937], [10.481798, 7.754768, 11.6957], [11.86551, 9.109191, 13.164487], [10.481798, 7.754768, 15.054421], [9.583903, 4.504153, 11.6957], [10.967614, 5.858576, 13.164487], [9.583903, 4.504153, 15.054421], [8.686008, 1.253539, 11.6957], [10.069719, 2.607961, 13.164487], [8.686008, 1.253539, 15.054421], [8.126454, 10.192729, 11.6957], [9.510165, 11.547152, 13.164487], [8.126454, 10.192729, 15.054421], [7.228559, 6.942114, 11.6957], [8.61227, 8.296537, 13.164487], [7.228559, 6.942114, 15.054421], [6.330663, 3.6915, 11.6957], [7.714375, 5.045922, 13.164487], [6.330663, 3.6915, 15.054421], [5.432768, 0.440885, 11.6957], [6.816479, 1.795307, 13.164487], [5.432768, 0.440885, 15.054421], [4.873214, 9.380076, 11.6957], [6.256926, 10.734498, 13.164487], [4.873214, 9.380076, 15.054421], [3.975319, 6.129461, 11.6957], [5.35903, 7.483883, 13.164487], [3.975319, 6.129461, 15.054421], [3.077424, 2.878846, 11.6957], [4.461135, 4.233269, 13.164487], [3.077424, 2.878846, 15.054421], [2.51787, 11.818037, 11.6957], [3.56324, 0.982654, 13.164487], [2.51787, 11.818037, 15.054421], [1.619974, 8.567422, 11.6957], [3.003686, 9.921844, 13.164487], [1.619974, 8.567422, 15.054421], [0.722079, 5.316807, 11.6957], [2.105791, 6.67123, 13.164487], [0.722079, 5.316807, 15.054421], [11.939247, 2.066192, 11.6957], [1.207895, 3.420615, 13.164487], [11.939247, 2.066192, 15.054421], [11.379694, 11.005383, 11.6957], [0.31, 0.17, 13.164487], [11.379694, 11.005383, 15.054421]]}, "relaxed": {"symbols": ["Pd", "Pd", "S", "S", "S", "S", "Pd", "Pd", "S", "S", "S", "S", "Pd", "Pd", "S", "S", "S", "S", "Pd", "Pd", "S", "S", "S", "S", "Pd", "Pd", "S", "S", "S", "S", "S", "Mo", "Te", "S", "Mo", "Te", "S", "Mo", "Te", "S", "Mo", "Te", "S", "Mo", "Te", "S", "Mo", "Te", "S", "Mo", "Te", "S", "Mo", "Te", "S", "Mo", "Te", "S", "Mo", "Te", "S", "Mo", "Te", "S", "Mo", "Te", "S", "Mo", "Te", "S", "Mo", "Te", "S", "Mo", "Te"], "cell": [[12.115064, 0.0, 0.0], [0.338341, 12.189806, 0.0], [0.0, 0.0, 21.895738]], "positions": [[9.886039, 7.313504, 7.69886], [6.226698, 6.095416, 7.695922], [5.703913, 3.945567, 7.023363], [6.746194, 8.251612, 8.34716], [8.408388, 5.662407, 7.02109], [4.036145, 6.550394, 8.324891], [7.334832, 2.433271, 7.689248], [3.671269, 1.217719, 7.709809], [3.482085, 11.26575, 7.025483], [4.200404, 3.373627, 8.362312], [5.852956, 0.779973, 7.035132], [1.48505, 1.650752, 8.357391], [5.111021, 9.755123, 7.69544], [1.44806, 8.525859, 7.692911], [0.922509, 6.377618, 7.031807], [1.96834, 10.674289, 8.340656], [3.632766, 8.106867, 7.0], [11.374211, 8.971798, 8.348621], [2.555604, 4.876657, 7.708585], [11.005158, 3.652114, 7.699013], [10.496503, 1.508142, 7.000623], [11.516391, 5.806661, 8.350439], [1.079928, 3.21949, 7.044755], [8.808187, 4.089438, 8.326999], [-0.000438, -0.001199, 7.698003], [8.791689, 10.964616, 7.692062], [8.261668, 8.821018, 7.024134], [8.984202, 0.928075, 8.319451], [10.975478, 10.533839, 7.026672], [6.605447, 11.401507, 8.344397], [10.483091, 7.745895, 11.538399], [11.866572, 9.113306, 12.994684], [10.482426, 7.757659, 14.884232], [9.596549, 4.505138, 11.557839], [10.976336, 5.862271, 13.010717], [9.585233, 4.505023, 14.894655], [8.675108, 1.258585, 11.56781], [10.071369, 2.612358, 13.014918], [8.683648, 1.248547, 14.893519], [8.12886, 10.189698, 11.525939], [9.51056, 11.548443, 13.001404], [8.123639, 10.190389, 14.879487], [7.232499, 6.927157, 11.539857], [8.613279, 8.296397, 12.99757], [7.228794, 6.941945, 14.884989], [6.330268, 3.688279, 11.53546], [7.71636, 5.044619, 13.008714], [6.330865, 3.690513, 14.895738], [5.424355, 0.452549, 11.541482], [6.81071, 1.801991, 13.013428], [5.431112, 0.435544, 14.890478], [4.871821, 9.379406, 11.524643], [6.25733, 10.741445, 12.992419], [4.872925, 9.381244, 14.876544], [3.977607, 6.112706, 11.559715], [5.36292, 7.485214, 12.999382], [3.9777, 6.130769, 14.889723], [3.071077, 2.879341, 11.54647], [4.463543, 4.23081, 13.01324], [3.073804, 2.877861, 14.894998], [2.522574, 11.8309, 11.544589], [3.56232, 0.990385, 13.011981], [2.514584, 11.814034, 14.885362], [1.619669, 8.560976, 11.528844], [3.003815, 9.926714, 12.994032], [1.619137, 8.569504, 14.880796], [0.731, 5.31029, 11.544568], [2.108199, 6.671943, 13.006695], [0.724768, 5.315665, 14.893743], [11.929317, 2.068719, 11.537314], [1.205918, 3.42262, 13.009372], [11.938749, 2.060674, 14.890936], [11.37875, 11.007123, 11.526654], [0.308562, 0.175754, 12.999373], [11.379733, 11.002333, 14.881347]]}}, "notes_on_the_results": {"warnings": ["One barrier is too near zero for this method to settle the type of alignment."]}, "run_times": ["r²SCAN+rVV10 relaxation of a free sheet in VASP, on 6×6 k-points (6 atoms): 737 s on 16 vCPUs (Intel Xeon).", "r²SCAN and HSE06 bands of a free sheet in VASP, on 10×8 k-points (6 atoms): 448 s on 16 vCPUs (Intel Xeon).", "r²SCAN bands of a free sheet with spin–orbit coupling in VASP, on 20×16 k-points (6 atoms): 824 s on 16 vCPUs (Intel Xeon).", "r²SCAN+rVV10 relaxation of a free sheet in VASP, on 10×10 k-points (3 atoms): 472 s on 16 vCPUs (Intel Xeon).", "r²SCAN and HSE06 bands of a free sheet in VASP, on 18×18 k-points (3 atoms): 262 s on 16 vCPUs (Intel Xeon).", "r²SCAN bands of a free sheet with spin–orbit coupling in VASP, on 36×36 k-points (3 atoms): 470 s on 16 vCPUs (Intel Xeon).", "r²SCAN+rVV10 search for the stack's spacing in VASP, on 2×2 k-points (75 atoms): 7,605 s on 60 vCPUs (Intel Xeon).", "r²SCAN+rVV10 relaxation of the stack in VASP, on 2×2 k-points (75 atoms): 1,890 s on 60 vCPUs (AMD EPYC).", "r²SCAN+rVV10 energy and dipole of the stack in VASP, on 2×2 k-points (75 atoms): 510 s on 60 vCPUs (Intel Xeon).", "r²SCAN+rVV10 energy and dipole of the stack's lower sheet in VASP, on 2×2 k-points (30 atoms): 180 s on 60 vCPUs (AMD EPYC).", "r²SCAN+rVV10 energy and dipole of the stack's upper sheet in VASP, on 2×2 k-points (45 atoms): 459 s on 60 vCPUs (AMD EPYC)."]}